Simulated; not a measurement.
{"property": "binding energies and charge levels of a defect pair", "host": "wurtzite GaN", "formula": "GaN", "space_group": "P6_3mc", "defect": "B on a site of Ga next to an interstitial F", "symbol": "B_Ga–F_i", "method": "The defects' values and the gaps are calculated by DFT, and not measured. The main ones are the hybrid HSE06's, with r²SCAN's beside them where those were obtained. The program is the DFT code, a plane-wave PAW code, at 420 eV, with one mean-value k-point in each supercell. In every functional the cell is held at r²SCAN's lattice, and the host's sites and the distances between them are r²SCAN's. At each charge r²SCAN relaxed many starts in the small cell (sites, bonds made or broken, spins and random moves), and the best of those in the main cell. HSE06 then relaxed the best few at the charges that might be stable, with further starts where a carrier might settle on one atom. Charged cells have Kumagai and Oba's correction (Phys. Rev. B 89, 195205), by our own code, with the static permittivity. Band edges are the perfect crystal's in the same functional, a hybrid's from a coarse mesh plus r²SCAN's change to a fine one, and they aren't shifted to the measured gap. As a check of the size, r²SCAN's lowest structures were relaxed again in the large cell. There is no spin–orbit coupling, dispersion term or vibrational energy. Each run's spin is collinear and fixed. Open shells with no net spin were tried only on dangling bonds in a covalent crystal, or where some moments had turned over by themselves. Holes on separate anions were mostly tried only with parallel spins, so their net spin is undecided.", "known_error": "Against 60 measured levels of pairs, most of them in Si and none a deep one in an oxide, this method's HSE06 missed by 0.09 eV on average and by at most 0.42, so close levels or spins may be in the wrong order, and 14 of the 60 came out metastable or at or beyond a band's edge. Against 18 measured binding energies HSE06 missed by 0.21 eV on average and by at most 0.74, nearly always binding too strongly. Other functionals' values weren't checked against measurements. Levels in wide-gap oxides and nitrides are probably less sure, since they move with the share of exact exchange. The large cell moved about 95% of r²SCAN's levels and bindings by 0.09 eV or less, though it tends to move a layered host's further. Searching 61 defects again, with three times the random moves, found a lower state in HSE06 for 5 of them, by 0.2 to 0.5 eV, and at 7 of 183 stable charges.", "definitions": "The two parts are nearest neighbours of their kinds of site, and an interstitial lies beside its partner or on an atom beside it. A binding energy is the separate parts' energy less the pair's, so it's positive where they attract. At a fixed charge the parts share it in the cheapest way that their counted states allow, which may leave a hole (h⁺) or an electron (e⁻) to the crystal. At a given Fermi level each has its own stable charge, and electrons come and go at that level. A neutral defect is the lowest of its neutral state and its charged ones with their carriers given to the crystal, at the band's edge or self-trapped. Each charge has the lowest sites, shape and spin that were found for it, so a level may join states on unlike sites. Levels are thermodynamic. Stable charges, structures and unlabelled values are HSE06's. A level at or just beyond an edge is of a localised state, and may lie inside the real gap, above all where HSE06's is too narrow. Another functional's values are for the same charges, from its own valence band, and may lie outside its own gap. They're left out where no such state was obtained in it, or its lowest isn't counted. A state isn't counted if a carrier has over 30% of its weight spread on the far half of the atoms, so shallow, hydrogen-like levels are missing, and such a donor or acceptor shows as charged across the gap. Nor is one in which the host breaks down at an extreme charge, by joining its anions with more holes than the parts bring or by further atoms leaving their sites, though most that have a milder charge's shape do count, as do most pairs with v_O at +2. Such states weren't searched in full. A state's energy is its cell's less the perfect cell's, with its electrons exchanged at the valence band's top and no reservoir for its atoms. Its nearest atoms are in Å from its middle. An atom's moment is the spin in its share of the cell, which can be a neighbour's dangling bond's. A small v is a vacancy.", "notes_with_values_in_HSE06_unless_they_name_another_method": ["Some of these results are doubtful; see the notes after them."], "band_gap_eV": {"HSE06": 3.2, "r2SCAN": 2.35}, "binding_energies": {"at_fixed_charge": [{"reaction": "B_Ga(0) + F_i(+1) → B_Ga–F_i(+1)", "doubt": "Undecided, since in HSE06 it would move by +0.9 eV with the rearranged states that aren't counted.", "binding_eV": {"HSE06": 1.32, "r2SCAN": 1.47, "r2SCAN_in_the_large_cell": 1.48}}, {"reaction": "B_Ga(0) + F_i(0) → B_Ga–F_i(0)", "binding_eV": {"HSE06": 1.27, "r2SCAN": 1.16, "r2SCAN_in_the_large_cell": 1.17}}, {"reaction": "B_Ga(0) + F_i(-1) → B_Ga–F_i(-1)", "binding_eV": {"HSE06": 0.12, "r2SCAN": -0.02, "r2SCAN_in_the_large_cell": -0.07}}], "by_fermi_level_in_HSE06": [{"fermi_level": "the valence band's top", "reaction": "B_Ga(+1) + F_i(+1) + e⁻ → B_Ga–F_i(+1)", "doubt": "Undecided, since in HSE06 it would move by +0.9 eV with the rearranged states that aren't counted.", "binding_eV": {"HSE06": 1.28}}, {"fermi_level": "mid-gap", "reaction": "B_Ga(0) + F_i(-1) → B_Ga–F_i(0) + e⁻", "binding_eV": {"HSE06": 0.35}}, {"fermi_level": "the conduction band's bottom", "reaction": "B_Ga(0) + F_i(-1) → B_Ga–F_i(-1)", "binding_eV": {"HSE06": 0.12}}], "between_neutral_defects_in_HSE06": {"binding_eV": {"HSE06": 1.27}, "with_their_carriers_in_the_crystal": []}}, "stable_charges_in_HSE06": [1, 0, -1], "charge_transition_levels": [{"transition": "(+1/0)", "above_valence_band_eV": {"HSE06": 0.83, "r2SCAN": 0.36, "r2SCAN_in_the_large_cell": 0.36}, "below_conduction_band_in_HSE06_eV": 2.37}, {"transition": "(0/-1)", "above_valence_band_eV": {"HSE06": 1.83, "r2SCAN": 1.33, "r2SCAN_in_the_large_cell": 1.38}, "below_conduction_band_in_HSE06_eV": 1.37}], "parts_alone": {"B_Ga": {"stable_charges_in_HSE06": [1, 0], "charge_transition_levels": [{"transition": "(+1/0)", "above_valence_band_eV": {"HSE06": 0.04, "r2SCAN": -0.42, "r2SCAN_in_the_large_cell": -0.44}, "below_conduction_band_in_HSE06_eV": 3.15}]}, "F_i": {"stable_charges_in_HSE06": [1, -1], "charge_transition_levels": [{"transition": "(+1/-1)", "above_valence_band_eV": {"HSE06": 0.73, "r2SCAN": 0.1, "r2SCAN_in_the_large_cell": 0.1}, "below_conduction_band_in_HSE06_eV": 2.47}], "levels_of_metastable_charges_between": [{"transition": "(+1/0)", "above_valence_band_eV": {"HSE06": 0.78, "r2SCAN": 0.05, "r2SCAN_in_the_large_cell": 0.05}, "below_conduction_band_in_HSE06_eV": 2.42}, {"transition": "(0/-1)", "above_valence_band_eV": {"HSE06": 0.67, "r2SCAN": 0.16, "r2SCAN_in_the_large_cell": 0.14}, "below_conduction_band_in_HSE06_eV": 2.52}]}}, "states": [{"method": "HSE06", "charge": 1, "stable_for_fermi_levels_eV": [0.0, 0.83], "net_spin_μB": 2, "structure": "One B lies 0.63 Å from a 4-fold site of Ga, with 1 F at 1.35 Å and 2 N at 1.46 to 1.47 Å. One F lies 0.72 Å from a 4-fold site of Ga, with 1 B at 1.35 Å, 4 N at 2.18 to 2.34 Å and 3 Ga at 2.62 to 2.81 Å. Those two atoms are 1.35 Å apart. Its largest moments, in μB, are 0.85 on N, 0.83 on N and 0.11 on F.", "energy_eV": {"HSE06": 2822.084}, "of_which_Kumagai_Oba_correction_eV": 0.133, "nearest_atoms": ["B 0.00 0.56 -0.38", "F 0.00 -0.56 0.38", "N 1.36 1.01 -0.69", "N -1.36 1.02 -0.69", "N 0.00 -2.33 -0.89", "N 0.00 0.07 2.49", "Ga 0.00 -1.85 2.65"], "next_state_found": {"method": "HSE06", "higher_by_eV": {"HSE06": 0.16}, "net_spin_μB": 0, "structure": "One B lies 0.54 Å from a 4-fold site of Ga, with 3 N at 1.55 to 1.58 Å and 1 F at 1.67 Å. One F lies 0.96 Å from a 4-fold site of N, with 1 N at 1.49 Å and 1 B at 1.67 Å. Those two atoms are 1.67 Å apart."}}, {"method": "HSE06", "charge": 0, "stable_for_fermi_levels_eV": [0.83, 1.83], "net_spin_μB": 1, "structure": "One B lies 0.46 Å from a 4-fold site of Ga, with 1 F at 1.38 Å and 3 N at 1.62 to 1.63 Å. One F lies 0.92 Å from a 4-fold site of Ga, with 1 B at 1.38 Å and 4 N at 2.00 to 2.34 Å. Those two atoms are 1.38 Å apart. Its largest moments, in μB, are 0.82 on N.", "energy_eV": {"HSE06": 2822.913}, "of_which_Kumagai_Oba_correction_eV": 0, "nearest_atoms": ["B -0.57 -0.33 0.21", "F 0.57 0.33 -0.21", "N -1.74 0.58 -0.44", "N -0.36 -1.80 -0.44", "N -0.38 -0.22 1.83", "N 2.19 1.26 -0.93", "Ga 3.16 -0.08 0.01", "Ga 1.50 2.78 0.01", "Ga 1.52 0.88 -2.68"], "next_state_found": {"method": "HSE06", "higher_by_eV": {"HSE06": 0.1}, "net_spin_μB": 1, "structure": "One B lies 0.45 Å from a 4-fold site of Ga, with 1 F at 1.37 Å and 3 N at 1.62 to 1.63 Å. One F lies 0.92 Å from a 4-fold site of Ga, with 1 B at 1.37 Å and 4 N at 1.98 to 2.33 Å. Those two atoms are 1.37 Å apart. Its largest moments, in μB, are 0.75 on N."}}, {"method": "HSE06", "charge": -1, "stable_for_fermi_levels_eV": [1.83, 3.2], "net_spin_μB": 0, "structure": "One N lies between the sites, with 4 Ga at 1.87 to 1.96 Å and 1 F at 2.17 Å. One B lies 0.44 Å from a 4-fold site of Ga, with 1 F at 1.36 Å and 3 N at 1.63 Å. One F lies 0.92 Å from a 4-fold site of Ga, with 1 B at 1.36 Å, 4 N at 2.17 to 2.33 Å and 3 Ga at 2.61 to 2.63 Å. A 4-fold site of N is empty, 1.13 Å from the N, 2.39 Å from the B and 1.03 Å from the F.", "energy_eV": {"HSE06": 2824.739}, "of_which_Kumagai_Oba_correction_eV": 0.186, "nearest_atoms": ["N 0.01 0.01 1.71", "B 0.00 0.00 -1.82", "F -0.01 -0.01 -0.46", "N 1.38 0.80 -2.14", "N -1.38 0.80 -2.15", "N 0.00 -1.60 -2.15", "Ga 1.61 0.93 1.39", "Ga -1.59 0.92 1.39", "Ga 0.01 -1.84 1.39", "Ga 0.01 0.00 3.67", "N -1.74 1.00 3.35", "N 0.01 -2.00 3.35", "N 1.75 1.01 3.35"], "next_state_found": {"method": "HSE06", "higher_by_eV": {"HSE06": 0.31}, "net_spin_μB": 0, "structure": "One N lies between the sites, with 3 Ga at 1.84 to 1.88 Å and 1 F at 2.24 Å. One B lies 0.44 Å from a 4-fold site of Ga, with 1 F at 1.37 Å and 3 N at 1.63 to 1.64 Å. One F lies 0.93 Å from a 4-fold site of Ga, with 1 B at 1.37 Å, 4 N at 2.24 to 2.35 Å and 4 Ga at 2.55 to 2.78 Å. A 4-fold site of N is empty, 1.22 Å from the N, 2.38 Å from the B and 1.02 Å from the F."}}], "search": {"charges_tried": [-3, -2, -1, 0, 1, 2, 3], "r2SCAN_relaxations_in_the_small_cell": 508, "r2SCAN_relaxations_in_the_main_cell": 45, "HSE06_relaxations": 16}, "host_crystal": {"lattice": "relaxed in r²SCAN", "primitive_cell_Å": ["3.1830 0.0000 0.0000", "-1.5915 2.7566 0.0000", "0.0000 0.0000 5.1833"], "atoms_Å": ["Ga 0.0000 1.8377 0.0001", "Ga 1.5915 0.9189 2.5917", "N 0.0000 1.8377 1.9530", "N 1.5915 0.9189 4.5447"], "static_permittivity_in_r2SCAN_xx_yy_zz": [9.6, 9.6, 10.6], "supercells": {"small": {"atoms": 72, "nearest_image_Å": 9.9}, "main": {"atoms": 156, "nearest_image_Å": 12.6, "matrix": [[3, -1, 1], [-2, -3, 2], [1, -2, -2]], "k_point": [0.23, 0.27, 0.25]}, "large": {"atoms": 312, "nearest_image_Å": 16.4}}}, "notes_on_the_results": {"notes_with_values_in_HSE06_unless_they_name_another_method": ["B_Ga–F_i(+1) is metastable: in r²SCAN the same atoms are 0.98 eV lower as another defect, which isn't counted and wasn't itself searched. There: One N lies between the sites, with 1 B at 1.45 Å, 1 N at 1.52 Å and 1 Ga at 2.04 Å. One B lies 0.38 Å from a 4-fold site of Ga, with 3 N at 1.45 to 1.52 Å. One F lies 0.61 Å from a 4-fold site of N, with 3 Ga at 1.94 to 2.30 Å and 1 N at 2.37 Å.", "In r²SCAN, at some Fermi levels, the atoms of B_Ga–F_i are lower as another defect of charge +3, which isn't counted. There: One N lies 0.94 Å from a 4-fold site of Ga, with 1 N at 1.26 Å and 1 B at 1.45 Å. One B lies 0.65 Å from a 4-fold site of Ga, with 3 N at 1.45 to 1.47 Å. One F lies 0.38 Å from a 4-fold site of N, with 3 Ga at 2.04 to 2.14 Å and 1 N at 2.56 Å.", "B_Ga–F_i(+1) has a state in which atoms of the host have joined or left their sites to take the further holes, which isn't counted. It would lie under the less positive charges for a Fermi level below 1.77 eV. The state that is given lies 0.94 eV above it.", "In r²SCAN, at some Fermi levels, the atoms of F_i are lower as another defect of charge +2, which isn't counted. There: One N lies between the sites, with 1 N at 1.38 Å and 2 Ga at 1.82 to 2.11 Å. One F lies 0.53 Å from a 4-fold site of N, with 4 Ga at 2.00 to 2.55 Å and 1 N at 2.40 Å. Those two atoms are 2.40 Å apart. Of the host's other atoms, these have drawn apart: N–Ga from 1.95 to 2.65 Å. Its largest moments, in μB, are 0.63 on N and 0.22 on N."]}, "run_times": ["search of many r²SCAN relaxations, four at a time, in the small cell, 10 runs (72 to 73 atoms): 795 to 1,584 s each on 16 vCPUs (AMD EPYC).", "r²SCAN relaxation, in the main cell, 46 runs: 49 to 500 s each on 8 vCPUs (AMD EPYC, Intel Xeon).", "HSE06 band edges, in the primitive cell (4 atoms): 11 s on 32 vCPUs (AMD EPYC).", "r²SCAN band edges, in the primitive cell, 2 runs (4 atoms): 6 to 9 s each on 32 vCPUs (AMD EPYC).", "HSE06 relaxation, in the main cell, 17 runs: 6 to 30 s each on one H100.", "r²SCAN relaxation, in the large cell: 58 s on 32 vCPUs (AMD EPYC).", "r²SCAN relaxation, in the large cell, 3 runs: 6 to 9 s each on one H100."]}